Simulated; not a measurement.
{"formula": "Ca3PCl3", "space_group": "Pm-3m", "property": "orbital make-up of the electronic states", "method": {"name": "r²SCAN+rVV10, with Löwdin's projections of the states", "program": "our DFT code", "known_error": "In our tests on 61 crystals, our DFT code and VASP agreed within 0.05 eV on a centre and 1 point on a share nine times in ten, but another choice of orbitals often changes a share by 10 to 60% of itself, and typically moves a centre by 0.1 eV, or by 0.3 for an early metal's d and 0.7 for a metal's p."}, "notes": ["Our DFT code projects the states on free atoms' orbitals, made orthogonal by Löwdin's method, and our own script averages over energy, so counts and shares are approximate.", "A shell's centre is the mean energy of the middle 80% of its filled states, over all its element's atoms, and its marks are the means around their 10% and 90% points. Its count includes its share of the bonds, so a formally empty shell has one too.", "Energies are from the valence-band top, and states are counted down to −17 eV. A shell may have gaps between its marks, so its centre is a mean and needn't be a level. Weight in a distant band can pull a mark far out, and the centre too.", "The shares of the highest filled and the lowest empty state are means over any states that are degenerate with them. Those within 0.3 eV can differ, since a flatter band nearby can outweigh that state.", "The rest of the states lies in shells that aren't named, such as most elements' outer s, or in no orbital, as between the atoms. Most metals' empty p shells aren't projected on, so their neighbours' counts and shares take in part of that weight.", "The empty d shell of Ca is projected on for the shares, and not for the counts.", "The d shell of Ca is wide enough to take in part of the neighbours' states, so its weight in the filled states can be too high.", "The remaining notes are on the crystal's structure and ground state.", "The gap in r²SCAN+rVV10 is typically 20 to 30% too narrow, by our tests."], "caution": "The crystal's structure or ground state is in some doubt; see the notes after the results.", "values": {"filled_shells": {"P 3p": {"electrons_per_atom": 5.1, "centre_eV": -0.9, "lower_mark_eV": -1.3, "upper_mark_eV": -0.4}, "Cl 3p": {"electrons_per_atom": 5.8, "centre_eV": -4.35, "lower_mark_eV": -4.9, "upper_mark_eV": -3.5}}, "shares_within_0.3_eV_of_the_valence_band_top_percent": {"P 3p": 85, "Ca 3d": 7, "Cl 3p": 4, "the rest": 4}, "shares_within_0.3_eV_of_the_conduction_band_bottom_percent": {"Ca 3d": 92, "P 3p": 1, "Cl 3p": 1, "the rest": 7}, "shares_of_the_highest_filled_state_percent": {"P 3p": 92, "Cl 3p": 4, "the rest": 3}, "shares_of_the_lowest_empty_state_percent": {"Ca 3d": 94, "the rest": 6}}, "structure": {"cell": {"a": 5.655}, "sites": [["Ca", "3c", 0, 0.5, 0.5], ["P", "1b", 0.5, 0.5, 0.5], ["Cl", "3d", 0.5, 0, 0]], "relaxed_in": "r²SCAN+rVV10", "starting_structure": "a measured one from the Crystallography Open Database"}, "ground_state": {"method": "r²SCAN+rVV10", "program": "our DFT code", "energy_above_hull_meV_per_atom": 0, "magnetic_order": "none"}, "notes_on_the_results": {"notes": ["The remaining notes are on the crystal's structure and ground state.", "Learned potentials relaxed some other structures of this formula and put them higher, and DFT didn't calculate them, so one may still be lower."]}, "run_times": {"this_property": ["Our DFT code, r²SCAN+rVV10 single point with density of states, 2 runs (7 atoms, 5×5×5 k-mesh, 10×10×10 k-mesh for the density of states): 7 to 13 s each on 16 vCPUs (AMD EPYC).", "Of these, the runs added for the analysis of the shells (methods run: r²SCAN+rVV10) used 1.9 vCPU-minutes.", "Of these, the runs added for the analysis of the band edges (methods run: r²SCAN+rVV10) used 3.5 vCPU-minutes.", "A calculation may also rest on runs that weren't added for it."]}}